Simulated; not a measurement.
{"formula": "CuZn2InS4", "space_group": "I-42m", "property": "Raman spectrum", "method": {"name": "harmonic modes at Γ, from force constants, Born charges and Raman tensors by perturbation theory in r²SCAN, with Placzek's formula for a powder's areas at 532 nm and 300 K, off resonance", "program": "The DFT code, with our own scripts for the modes, their symmetries and their areas", "known_error": "In our tests on 40 insulators, half of 110 measured Raman lines were met within 1.4%, and nine in ten within 7%; the line of largest area was the one that is measured strongest in 8 of 10 crystals (whose spectra we took from memory), and no efficiency was set against a measured one."}, "notes": ["Strongest means of largest area. Widths aren't calculated, and a narrow line may stand taller.", "Only a few kinds of bond are examined in naming a mode's motion, so it may also stretch others.", "The remaining notes are on the crystal's structure and ground state.", "r²SCAN puts Cu's and Ag's filled d levels too high, so such a compound's gap is typically 0.6 to 1.1 eV too narrow, and can close."], "caution": "Some of these results are doubtful; see the notes after them.", "structure": {"cell": {"a": 5.454, "c": 10.958}, "sites": [["Cu", "2a", 0, 0, 0], ["Zn", "4d", 0, 0.5, 0.25], ["In", "2b", 0, 0, 0.5], ["S", "8i", 0.2362, 0.2362, 0.1286]], "relaxed_in": "r²SCAN", "starting_structure": "a calculated one from the Materials Project"}, "values": {"lines_allowed_by_symmetry": 14, "strongest_line_cm-1": 292, "strongest_line_percent_of_area": 47, "strongest_line_efficiency_1e-9_per_cm_per_sr": 3200, "total_efficiency_1e-9_per_cm_per_sr": 6800, "lines": [{"frequency_cm-1": 83, "symmetry": "E", "area_percent_of_strongest": 3, "kinetic_energy_and_motion": "Zn 43%, Cu 30%"}, {"frequency_cm-1": 91, "symmetry": "B2", "area_percent_of_strongest": "<1", "kinetic_energy_and_motion": "Cu 53%, In 37%"}, {"frequency_cm-1": 100, "symmetry": "E", "area_percent_of_strongest": 1, "kinetic_energy_and_motion": "In 36%, Cu 27%, Zn 24%"}, {"frequency_cm-1": 101, "symmetry": "B1", "area_percent_of_strongest": "<1", "kinetic_energy_and_motion": "Zn 89%"}, {"frequency_cm-1": 165, "symmetry": "E", "area_percent_of_strongest": 5, "kinetic_energy_and_motion": "Zn 66%, Cu 23%"}, {"frequency_cm-1": 178, "symmetry": "B2", "area_percent_of_strongest": 20, "kinetic_energy_and_motion": "Zn 40%, Cu 27%, In 26%"}, {"frequency_cm-1": 257, "symmetry": "B2", "area_percent_of_strongest": 9, "kinetic_energy_and_motion": "S 65%, Zn 30%; stretches Zn–S"}, {"frequency_cm-1": 262, "symmetry": "E", "area_percent_of_strongest": 10, "kinetic_energy_and_motion": "S 70%, Zn 20%; stretches Zn–S"}, {"frequency_cm-1": 292, "symmetry": "A1", "area_percent_of_strongest": 100, "kinetic_energy_and_motion": "S 100%; stretches Cu–S"}, {"frequency_cm-1": 294, "symmetry": "E", "area_percent_of_strongest": 6, "kinetic_energy_and_motion": "S 83%; stretches Zn–S"}, {"frequency_cm-1": 318, "symmetry": "E", "area_percent_of_strongest": 8, "kinetic_energy_and_motion": "S 86%"}, {"frequency_cm-1": 320, "symmetry": "B1", "area_percent_of_strongest": "<1", "kinetic_energy_and_motion": "S 89%; stretches Zn–S"}, {"frequency_cm-1": 325, "symmetry": "A1", "area_percent_of_strongest": 43, "kinetic_energy_and_motion": "S 100%"}, {"frequency_cm-1": 337, "symmetry": "B2", "area_percent_of_strongest": 8, "kinetic_energy_and_motion": "S 89%"}], "optical_modes_by_where_symmetry_allows_them": {"Raman": "2A1 + 2B1", "Raman and infrared": "4B2 + 6E", "neither Raman nor infrared": "A2"}, "mean_electronic_permittivity": 6.57}, "ground_state": {"method": "r²SCAN", "program": "dft", "energy_above_hull_meV_per_atom": 5, "magnetic_order": "none"}, "notes_on_the_results": {"notes": ["In the vibration at 292 cm⁻¹, with the largest move of an atom taken as 0.1 Å, the first-order changes of length include +0.10 Å for Cu–S (2.30 Å long), −0.03 Å for Zn–S (2.34 Å long) and −0.05 Å for In–S (2.48 Å long).", "With a least direct gap of only 1.19 eV in r²SCAN, the Raman strengths are rough, and in our test a gap of 1.2 eV gave ZnO the wrong strongest line. They grow fast as a gap narrows, so any error in the gap shows in them, and a laser of 2.33 eV that is near the real gap, or above it, gives other strengths, by resonance.", "Polar modes are given at their transverse frequencies, with only the Raman area that is scattered within about 15 cm⁻¹ of those. Their longitudinal and oblique waves scatter at other frequencies, up to 352 cm⁻¹, and are left out of the lines, the total and the shares.", "A separate calculation of its harmonic spectrum, by frozen waves, found no imaginary mode at its own wavevectors."]}, "run_times": {"this_property": ["r²SCAN DFPT Γ-point phonons, permittivity and Born charges with their ground state (8 atoms, 147 k-points, further k-points of its own for the field's response): 79 s on 4 vCPUs (Intel Xeon 6975P-C).", "r²SCAN DFPT Raman tensors and χ⁽²⁾ with their ground state (8 atoms, 5×5×5 k-mesh, 9×9×9 k-mesh for the density and further k-points of its own for the field's response): 2.0 min on 16 vCPUs (AMD EPYC).", "Together these used 38 vCPU-minutes."]}}